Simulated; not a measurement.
{"formula": "MgAl2O4", "space_group": "Fd-3m", "property": "the electronic and static permittivities, Born charges and optical vibrations at Γ", "method": {"name": "a repeat of the dielectric response, starting from the crystal as relaxed in r²SCAN", "program": "VASP 6.6.1", "run_in": "r²SCAN", "the_first_calculation_was_run_in": "r²SCAN", "as_run": ["VASP calculated the response to a field from finite fields, and the vibrations at Γ from displacements in r²SCAN, for the crystal as our DFT code relaxed it."], "by_quantity": ["birefringence: r²SCAN, of the electrons alone, at long wavelengths; in size", "refractive index: r²SCAN, of the electrons alone, at long wavelengths"], "the_first_calculation_in_general": "Perturbation theory gives the electronic permittivity and, except in most magnets, the Born charges. Where it can't take the ground state's functional, another stands in. Harmonic vibrations give the ions' part. Against measurements, r²SCAN's electronic permittivity was typically 5% off (HSE06's 2%), at worst 31% high or 66% low, and the top frequency 3%. Across 120 crystals, r²SCAN's static permittivity was typically 4% off below 20, and 21% above. Our DFT code gives the electrons' response and force constants. A repeat uses VASP. Our own scripts take slopes where runs give only forces or Berry phases, impose symmetry and sum rules, find the modes, and apply Gonze and Lee's formulas.", "caveats": ["VASP's response to a field is on a fixed k-mesh, and unlike our DFT code's has no test of its own error."]}, "notes": ["VASP calculated the response to a field from finite fields, and the vibrations at Γ from displacements in r²SCAN, for the crystal as our DFT code relaxed it.", "VASP's response to a field is on a fixed k-mesh, and unlike our DFT code's has no test of its own error. We set its finite fields up to 2.5 times as strong as those from which VASP warns of tunnelling."], "structure": {"origin_choice": 2, "cell": {"a": 8.084}, "sites": [["Mg", "8a", 0.125, 0.125, 0.125], ["Al", "16d", 0.5, 0.5, 0.5], ["O", "32e", 0.2636, 0.2636, 0.2636]], "relaxed_in": "r²SCAN", "starting_structure": "a measured one from the Crystallography Open Database"}, "values": {"electronic_permittivity": 2.88, "static_permittivity": 7.8, "refractive_index": 1.697, "birefringence": 0, "lowest_optical_vibration_at_Γ_in_cm⁻¹": 267, "highest_vibration_at_Γ_without_the_longitudinal_shift_in_cm⁻¹": 774, "highest_vibration_at_Γ_with_the_longitudinal_shift_in_cm⁻¹": 857}, "notes_on_the_results": {"notes": ["Electronic permittivity ε∞, with the ions held: 2.88. Well below the gap and above the vibrations, the mean gives a refractive index of 1.697.", "Born charges in e, as means over directions: Mg +2.03, Al +2.78 (principal values +2.50, +2.50 and +3.34), O −1.90.", "Static permittivity, with the ions free and the cell held: 7.77. Of the 4.89 that the ions add to the mean, 4.04 comes from the vibration at 481 cm⁻¹ (kinetic energy 52% Al and 43% O) and 0.56 from that at 680 cm⁻¹ (63% O and 35% Al). The lowest vibration that adds 0.1 or more is at 311 cm⁻¹ (51% Mg, 27% Al and 22% O), and adds 0.26. The polar vibrations' mean frequency, weighted by what each adds and taken over inverse squares, is 478 cm⁻¹.", "Optical vibrations at Γ, without the longitudinal shift, in cm⁻¹: 267 (×3), 311* (×3), 316 (×3), 348 (×3), 397 (×2), 412 (×2), 462 (×3), 481* (×3), 565 (×3), 586* (×3), 606 (×2), 661, 674 (×3), 680* (×3), 759, 774. Those marked * are infrared-active. The lowest one's kinetic energy is 80% Al and 20% O, and the highest one's 100% O. With the field that a long polar wave brings, the highest frequency in any direction is 857 cm⁻¹, and that vibration's kinetic energy is 56% O and 36% Al."]}, "run_times": {"this_calculation": ["VASP, r²SCAN finite-field permittivity and Born charges with their ground state (14 atoms, 4×4×4 k-mesh): 18 min on 16 vCPUs (AMD EPYC).", "VASP, r²SCAN forces in one displaced cell for Γ phonons, 6 runs (14 atoms, 4×4×4 k-mesh): 52 s to 2.4 min each on 16 vCPUs, summing to 8.4 min.", "Together these used 7.0 vCPU-hours."]}}